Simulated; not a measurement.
{"formula": "IrZnIn4", "space_group": "I4/mcm", "property": "Bader charges", "method": {"name": "r²SCAN, with Bader's analysis of the density", "program": "our DFT code", "known_error": "In our tests on over 100 crystals, our DFT code's and VASP's mean charges of an element differed by 0.01 e in the median, and by about 0.3 e at most, in perchlorates, where our DFT code's match a calculation with all the electrons."}, "notes": ["A Bader charge is not an oxidation state: in a salt it's usually smaller, and in an alloy it also counts how the atoms share the space.", "Our own script averages the atoms' charges, and gives any maximum of the density on a bond between two like atoms of a non-metal or metalloid to those atoms.", "Electrons between the atoms, as in an electride, count as an atom's unless the density has a maximum there.", "The values leave out spin–orbit coupling."], "structure": {"cell": {"a": 6.905, "c": 10.47}, "sites": [["Ir", "4a", 0, 0, 0.25], ["Zn", "4c", 0, 0, 0], ["In", "16l", 0.1575, 0.6575, 0.1389]], "relaxed_in": "r²SCAN", "starting_structure": "a calculated one from the Alexandria database"}, "values": {"mean_charges_e": {"Ir": -1.34, "Zn": 0.21, "In": 0.28}, "mean_basin_volumes_Å3": {"Ir": 22.9, "Zn": 15.3, "In": 21.6}}, "ground_state": {"method": "r²SCAN", "program": "our DFT code", "energy_above_hull_meV_per_atom": 19, "magnetic_order": "none"}, "run_times": {"this_property": ["Our DFT code, r²SCAN single point with Bader charges (12 atoms, 7×7×7 k-mesh): 39 s on 4 vCPUs (AMD EPYC)."]}}